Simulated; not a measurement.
{"formula": "Mn2O3", "space_group": "Ia-3", "property": "relaxed structure and ground state", "method": {"name": "vdW-DF-cx", "program": "VASP 6.6.1", "in_general": "The crystal is relaxed with density functional theory in VASP, a plane-wave PAW code, using vdW-DF-cx, a nonlocal van der Waals functional, with spin. DFT starts from a learned potential's guess (PET-MAD or PET-OMat) where that lies near the starting structure, and from the starting structure too where the guess goes far. A few collinear magnetic orders are tried wherever a moment survives, and the relaxation keeps the starting symmetry unless such an order lowers it. All this is at 0 K, for perfectly ordered crystals, without zero-point energy, spin–orbit coupling or a Hubbard U. VASP gives the energies, forces and stresses, and our own optimiser moves the atoms and the cell, with the stress corrected for the finite cutoff.", "caveats": ["This functional's exchange is a GGA's, which makes a magnetic insulator's gap far too narrow, or closes it. In our test rev-vdW-DF2 gave NiCl₂ 1.0 eV, where HSE06 gave 4.2.", "The ground state's runs didn't search the filling of the open d or f shell, so a state of lower energy, perhaps with a gap, may have been missed."]}, "notes": ["This functional's exchange is a GGA's, which makes a magnetic insulator's gap far too narrow, or closes it. In our test rev-vdW-DF2 gave NiCl₂ 1.0 eV, where HSE06 gave 4.2."], "values": {"volume_Å3_per_atom": 10.4, "density_g_per_cm3": 5.04, "formation_energy_eV_per_atom": -1.73, "band_gap_eV": 0.0, "magnetic_order": "antiferromagnetic", "net_spin_moment_μB_per_formula_unit": 0.0, "largest_atomic_spin_moment_μB": 3.23}, "structure": {"cell": {"a": 9.405}, "sites": [["Mn", "8a", 0, 0, 0], ["Mn", "24d", 0.2846, 0, 0.25], ["O", "48e", 0.0832, 0.1284, 0.6442]], "relaxed_in": "vdW-DF-cx", "starting_structure": "a measured one from the Crystallography Open Database", "before_relaxation": {"space_group": "Pbca", "cell": {"a": 9.405, "b": 9.423, "c": 9.416}, "sites": [["Mn", "4a", 0, 0, 0], ["Mn", "4b", 0, 0, 0.5], ["Mn", "8c", 0.0059, 0.2475, 0.2152], ["Mn", "8c", 0.2147, 0.0013, 0.753], ["Mn", "8c", 0.2456, 0.7149, 0.0046], ["O", "8c", 0.0805, 0.6276, 0.1492], ["O", "8c", 0.0851, 0.1299, 0.8557], ["O", "8c", 0.1241, 0.6469, 0.4196], ["O", "8c", 0.1343, 0.1471, 0.5869], ["O", "8c", 0.1443, 0.5824, 0.8745], ["O", "8c", 0.1503, 0.0847, 0.133]]}}, "measured": ["Measured at an unlisted temperature, in space group Pbca: a = 9.405 Å, b = 9.423 Å and c = 9.416 Å (Geller, Acta Crystallographica B, 1971; COD 9007520). The relaxed volume is 0.3% smaller. The relaxed crystal is more symmetric than the measured one: its cell's shape differs by strains of up to 0.1%, and its atoms are displaced by up to 0.07 Å. The measured crystal has twice as many atoms in its primitive cell."], "notes_on_the_results": {"notes": ["Relaxed Mn₂O₃: space group Ia-3, 40 atoms in the primitive cell, 10.40 Å³ per atom, 5.04 g/cm³", "The crystal began in space group Pbca with 80 atoms in the primitive cell, and ended within 0.03 Å of this higher symmetry.", "Neighbours: Mn1 has 6 O at 1.98 Å [MnO₆ octahedron, angles 85 to 95°]. Mn2 has 6 O (2 at 1.91, 2 at 2.00 and 2 at 2.23 Å). O has 4 Mn at 1.91 to 2.23 Å. The shortest Mn–Mn distance is 3.10 Å.", "Formation energy: −1.730 eV per atom, from antiferromagnetic fcc Mn (space group Fm-3m, not its usual form) and O₂ molecules.", "Magnetism: antiferromagnetic, with no net moment. Spins are opposed in 1/6 of the Mn1–Mn2 pairs at 3.10 Å and in 1/3 of the Mn2–Mn2 pairs at 3.12 Å. The moments within atomic spheres, whose radii are about 0.4 of each atom's shortest bond and so grow with it, are Mn1 ±3.06 and ±3.03; Mn2 ±3.22, ±3.15 and ±3.09; O ±0.05 μB. A doubled cell would be over our limit of 80 atoms, so spins that are one cell apart were parallel in every start.", "This is the lowest state found from eight collinear starts. On the structure relaxed from parallel spins, rougher runs with fewer k-points give the states these energies in meV per Mn, by the share of pairs that are opposed: this order (1/6 of Mn1–Mn2 at 3.10 Å, half at 3.56 Å, 1/3 of Mn2–Mn2 at 4.70 Å and 2/3 at 4.75 Å), −19.1; 1/6 of Mn1–Mn2 at 3.10 Å, half at 3.56 Å, 2/3 of Mn2–Mn2 at 4.70 Å and 5/6 at 4.75 Å, −18.1; 1/6 of Mn1–Mn2 at 3.10 Å, half at 3.56 Å, 2/3 of Mn2–Mn2 at 4.70 Å and 2/3 at 4.75 Å, −18.0; parallel, 0; all of Mn1–Mn2 at 3.10 Å, all at 3.56 Å, none of Mn2–Mn2 at 4.70 Å and none at 4.75 Å, +48. With the full k-points, this state lies 19.8 meV per Mn below parallel spins. Relaxing this state failed or led to another, so its structure is not its own minimum. The list leaves out further states, from −14.5 up.", "Band gap (vdW-DF-cx): none, so it is a metal. The density of states at the Fermi level, averaged over about 0.1 eV, is 0.51 per eV per atom."]}, "run_times": {"this_calculation": ["The learned potential PET-OMat, first guess at the structure, which DFT may not use (80 atoms): 12 s on 4 vCPUs (Intel Xeon).", "VASP, vdW-DF-cx single point, 11 runs (80 atoms, spin-polarised): from 26 min (3×3×3 k-mesh, light settings) to 2.5 h (54 k-points) on 32 vCPUs, summing to 10 h.", "The learned potential PET-OMat, finite-difference Hessian to precondition DFT's relaxation, 4 runs (80 atoms): 19 to 49 s each on 4 vCPUs (AMD EPYC), summing to 2.1 min.", "VASP, vdW-DF-cx relaxation, 2 runs (80 atoms, spin-polarised): 5.3 h (54 k-points, 4 steps) and 6.6 h (36 k-points, 8 steps) on 32 vCPUs.", "VASP, vdW-DF-cx relaxation, unfinished, 2 runs (80 atoms, 36 k-points, spin-polarised): 10 h each on 32 vCPUs.", "VASP, vdW-DF-cx single point with band energies (80 atoms, 54 k-points, bands at 68 k-points, spin-polarised): 8.7 h on 32 vCPUs (AMD EPYC).", "Together these used 1634 vCPU-hours."]}}